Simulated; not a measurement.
{"formula": "TmY2N3", "space_group": "P-3m1", "property": "refractive index and optical absorption", "method": {"name": "r²SCAN by independent particles, moved to HSE06's gap, without excitons, local fields, phonons or spin–orbit coupling", "program": "our DFT code", "known_error": "We have no test with 4f electrons held in the core, and in our tests on 54 other crystals with direct gaps over 1.2 eV, it missed the refractive index measured below the gap by 3% on average."}, "notes": ["The 4f electrons of Tm are held in the core, so every transition from or to them is missing, and the real crystal can absorb light below these onsets.", "The onsets share the error of HSE06's gap. In our tests on six semiconductors with 4f electrons in the core, HSE06's gap was narrower than the measured one, mostly an edge of absorption, by 0.35 eV on average and by up to 0.6.", "The remaining notes are on the crystal's structure and ground state.", "Tm is calculated as trivalent, with its 4f electrons held in the core, so their moment and levels are left out. Its PAW file is pslibrary's, regenerated with an added f projector that was set by agreement with VASP.", "Tm's empty 4f level may really lie below the conduction band, and narrow the gap."], "values": {"refractive_index_at_long_wavelengths": 2.88, "electronic_permittivity": 8.31, "refractive_index_at_589_nm": 3.07, "birefringence_at_long_wavelengths": 0.002, "birefringence_at_589_nm": 0.003, "abbe_number": null, "onset_of_direct_absorption_at_1_per_μm_eV": 1.56, "onset_above_band_gap_eV": 0.5, "onset_of_direct_absorption_at_10_per_μm_eV": 1.67, "direct_absorption_at_589_nm_per_μm": 18, "efficiency_of_an_ideal_solar_cell_0.5_μm_thick_by_direct_absorption_percent": 18.8}, "structure": {"cell": {"a": 3.435, "c": 8.415}, "sites": [["Tm", "1a", 0, 0, 0], ["Y", "2d", "1/3", "2/3", 0.3314], ["N", "1b", 0, 0, 0.5], ["N", "2d", "1/3", "2/3", 0.8375]], "relaxed_in": "r²SCAN", "starting_structure": "a calculated one from the Open Quantum Materials Database"}, "ground_state": {"method": "r²SCAN", "program": "our DFT code", "energy_above_hull_meV_per_atom": 5, "magnetic_order_without_4f_moments": "none"}, "notes_on_the_results": {"notes": ["Every transition is moved up by 0.57 eV, which makes the least direct gap 1.56 eV, as in HSE06. The band gap in HSE06 is 1.06 eV, and without phonons nothing is absorbed between the two.", "The transition across r²SCAN's least direct gap, at M, is allowed: its Kane energy 2|p|²/m is 3.52 eV, as a mean over polarisations. That is summed over the 2 transitions within about 0.03 eV of the lowest.", "Up to 9 eV, the mean ε₂, smoothed by 0.1 eV, has peaks of 5.3 at 2.1 eV and 8.0 at 8.6 eV.", "Light of 589 nm lies above the direct gap, so the index there is the real part of a complex one, which we haven't tested and which can change fast with the wavelength. The mean index doesn't rise from 656 nm to 486, where it is 3.26 and 2.82, so it has no Abbe number.", "Sunlight (AM1.5G) offers 45.1 mA/cm² above the band gap of 1.06 eV, of which a film 500 nm thick on a mirror, with no reflection at its front, absorbs 27.0 by direct transitions. With only the radiative loss of a perfect absorber with that gap, a film's efficiency would be 18.8%. With so indirect a gap a real film also absorbs with a phonon's help, as silicon does, and could be far more efficient.", "The remaining notes are on the crystal's structure and ground state.", "At its size, the gap in r²SCAN is typically 20 to 40% too narrow, by our tests, and can be under half the real one."]}, "run_times": {"this_property": ["Our DFT code, HSE06 single point with band energies (6 atoms, 243 k-points, bands at 3 k-points): 45 s on 16 vCPUs (Intel Xeon).", "Our DFT code, r²SCAN single point with independent-particle optics (6 atoms, 450 k-points, 59 bands, k·p interpolation between the k-points): 39 s on 4 vCPUs (Intel Xeon).", "Our DFT code, r²SCAN single point with independent-particle optics (6 atoms, 450 k-points, 1 k-point for the optics, 24 empty bands): 13 s on 4 vCPUs (Intel Xeon).", "Together these used 15 vCPU-minutes."]}}